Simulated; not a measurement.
{"formula": "MgCrSe2", "space_group": "P4/mmm", "property": "lattice thermal conductivity", "of": {"temperature_K": 600}, "method": {"name": "the phonons' Boltzmann equation with three-phonon, four-phonon and isotope scattering but none by electrons or spins, and wave-like tunnelling between branches, on forces from r²SCAN", "program": "The DFT code, phono3py 4.13 and FourPhonon 1.3, with our own scripts for the force constants", "known_error": "In our test on six metals, against the lattice's part in published calculations that have the electrons' scattering, three came within 15% and three were about 2 to 4 times too high, and four carbides and nitrides that we checked for their high values were 4 to 9 times too high."}, "notes": ["The crystal is taken as perfectly ordered, and any mixing of its elements on one kind of site, as in a solid solution, would usually lower the conductivity, and greatly if their masses differ widely.", "The conductivity is a mean over directions, for the perfect lattice as it is at 0 K, whether or not that survives to this temperature.", "The force constants were fitted to the forces in 70 randomly displaced supercells, without the long-range forces of Born charges, which need a gap.", "The forces are those of the antiferromagnetic state that was calculated, at 0 K. Heat that the spins carry is left out, and so is their scattering of phonons. That scattering would lower the lattice's part, above all where the spins are disordered.", "In r²SCAN the crystal has no gap, or one of under 0.1 eV. Heat that electrons carry, which is most of a good metal's, is left out, and so is their scattering of phonons. In our test, InAs, InSb and black phosphorus, whose calculated gaps are under 0.1 eV, came within 13% of their measured conductivities. Cu, TiC and θ-TaN came within 15% of the lattice's part in published calculations that have that scattering, but W was 4 times as high. Al was about 2 to 3.5 times as high as published even without it. TiN, HfN, TaC and NbC, which were checked for their high values, were 4 to 9 times as high as published lattice parts.", "The strongest bonds set the cubic forces' share, which says little of a loosely held atom.", "The carriers' medians are weighted by the heat that each mode carries, and that of the free path needn't be the product of the other two. These medians follow whichever modes still carry the heat, so more scattering can raise them.", "Branches are counted from the lowest at each wavevector.", "The phonons' mesh has 3,757 wavevectors, and a listed mode's share of the heat is that of all its equivalent wavevectors together. The modes nearest Γ also stand for the longer waves that the mesh misses, so their shares, and those of the lowest frequencies, depend on the mesh. The four-phonon rates are sampled at random, so the lifetime and share of a mode that is scattered mostly that way can be far off.", "Tunnelling between branches is in the conductivity, and is left out of the shares of the heat and of the medians.", "An element's sites are numbered in the order in which the structure lists them.", "The heat capacity and the diffusivity too are the vibrations' alone.", "The supercells' electrons are smeared by 0.2 eV, which weakens any anomaly that comes from the Fermi surface.", "Wavevectors q are in the reciprocal axes of the conventional cell.", "The remaining notes are on the crystal's structure and ground state.", "Without a U, r²SCAN can turn an insulating sulfide or selenide with moments into a metal, as r²SCAN did GaV₄S₈ in our tests, though most such metals had no gap in HSE06 either.", "r²SCAN can give a metal moments that are too large, or that the real one lacks, and can choose the wrong order.", "r²SCAN puts the magnetic metals Cr, Fe and Co too low in energy beside many of their compounds, so this crystal's energy above the hull may be too high."], "caution": "Some of these results are doubtful; see the notes after them.", "structure": {"cell": {"a": 3.815, "c": 5.395}, "sites": [["Mg", "1a", 0, 0, 0], ["Cr", "1d", 0.5, 0.5, 0.5], ["Se", "1b", 0, 0, 0.5], ["Se", "1c", 0.5, 0.5, 0]], "relaxed_in": "r²SCAN", "starting_structure": "a calculated one from the Alexandria database"}, "values": {"conductivity_W_per_m_K": 3.2, "conductivity_by_axis_W_per_m_K": {"a": 3.4, "b": 3.4, "c": 3.0}, "isotopically_pure_conductivity_W_per_m_K": 3.3, "conductivity_in_100_nm_grains_W_per_m_K": 2.3, "conductivity_by_axis_within_one_100_nm_grain_W_per_m_K": {"a": 2.5, "b": 2.5, "c": 2.0}, "frequency_below_which_heat_is_carried_in_100_nm_grains_cm-1": {"50%": 83, "90%": 135}, "percent_of_heat_by_the_lowest_three_branches_in_100_nm_grains": 68, "lattice_thermal_diffusivity_mm2_per_s": 1.6, "isochoric_heat_capacity_MJ_per_m3_K": 2.08, "heat_carriers": {"median_free_path_nm": 12, "median_speed_km_per_s": 2.5, "median_lifetime_ps": 5.0, "percent_of_heat_capacity_that_carries_half_the_heat": 1.7}, "frequency_below_which_heat_is_carried_cm-1": {"50%": 64, "90%": 127}, "percent_of_heat_by_frequency_cm-1": {"0 to 20": 12, "20 to 40": 21, "40 to 60": 15, "60 to 80": 14, "80 to 100": 14, "100 to 120": 11, "120 to 140": 7, "140 to 160": 3, "over 160": 4}, "percent_of_heat_by_branch": {"1": 41, "2": 17, "3": 19, "4": 8, "5": 7, "6": 6, "7 to 12": 4}, "modes_that_carry_the_most_heat": [{"branch": 1, "at": "q = (1/17, 0, 0)", "equivalent_wavevectors": 4, "frequency_cm-1": 14, "speed_km_per_s": 2.8, "lifetime_ps": 200, "percent_of_heat": 5.6}, {"branch": 1, "at": "q = (1/17, 1/17, 1/13)", "equivalent_wavevectors": 8, "frequency_cm-1": 24, "speed_km_per_s": 2.7, "lifetime_ps": 92, "percent_of_heat": 3.5}, {"branch": 1, "at": "q = (0, 0, 1/13)", "equivalent_wavevectors": 2, "frequency_cm-1": 13, "speed_km_per_s": 2.8, "lifetime_ps": 250, "percent_of_heat": 3.1}, {"branch": 2, "at": "q = (0, 0, 1/13)", "equivalent_wavevectors": 2, "frequency_cm-1": 13, "speed_km_per_s": 2.8, "lifetime_ps": 250, "percent_of_heat": 3.1}, {"branch": 1, "at": "q = (1/17, 1/17, 0)", "equivalent_wavevectors": 4, "frequency_cm-1": 20, "speed_km_per_s": 2.6, "lifetime_ps": 120, "percent_of_heat": 2.4}, {"branch": 2, "at": "q = (1/17, 1/17, 0)", "equivalent_wavevectors": 4, "frequency_cm-1": 20, "speed_km_per_s": 2.7, "lifetime_ps": 100, "percent_of_heat": 2.2}, {"branch": 3, "at": "q = (1/17, 0, 1/13)", "equivalent_wavevectors": 8, "frequency_cm-1": 35, "speed_km_per_s": 4.9, "lifetime_ps": 15, "percent_of_heat": 2.0}, {"branch": 3, "at": "q = (1/17, 0, 0)", "equivalent_wavevectors": 4, "frequency_cm-1": 26, "speed_km_per_s": 4.9, "lifetime_ps": 20, "percent_of_heat": 1.7}], "heat_capacity_weighted_anharmonic_linewidth_percent_of_frequency": 6.5, "that_linewidth_without_four_phonon_scattering_percent": 2.3, "cubic_forces_at_classical_thermal_displacements_percent_of_harmonic": 30, "four_phonon_percent_of_heat_carrying_phonons_scattering": 22, "tunnelling_percent_of_conductivity": 5}, "ground_state": {"method": "r²SCAN", "program": "dft", "energy_above_hull_meV_per_atom": 27, "magnetic_order": "antiferromagnetic"}, "notes_on_the_results": {"notes": ["The conductivity would be 43% higher without four-phonon scattering, and 1% lower in the relaxation-time approximation.", "Our own correction for the longest sound waves, which phono3py's mesh samples poorly, gives 9% of the conductivity.", "The grains' walls are taken to scatter every phonon. The conductivity in grains includes 0.17 W/(m K) of tunnelling, which was calculated again with the walls' scattering added to the modes' widths. The values by axis within one grain include tunnelling.", "Tunnelling isn't calculated again for the mean values without four-phonon scattering and with one isotope of each element, but is held at 0.17 W/(m K).", "By the fitted force constants, the lowest optical mode at Γ is 82 cm⁻¹, moving the atoms mostly perpendicular to c, with 65% of its kinetic energy on Se (38% on Se2 and 26% on Se1), 18% on Mg and 18% on Cr; and the lowest mode of the waves that double the cell, at Z, is 66 cm⁻¹, moving the atoms mostly perpendicular to c, with 60% of its kinetic energy on Se (60% on Se1) and 40% on Cr. A mode can be low because its atoms are heavy, so these shares needn't show which atom is held most loosely.", "At 600 K its phonons are strongly damped. Heat then also shifts their frequencies, which is left out, and can change the value by a third or more.", "A separate calculation of its harmonic spectrum, by frozen waves, found no imaginary mode at its own wavevectors.", "The remaining notes are on the crystal's structure and ground state.", "The Cr ions lie on a symmetry axis and, by a rough count from the net moment, may have their d level partly filled, and no run started from a Jahn–Teller distortion that alternates from ion to ion. So r²SCAN could have missed a gap that needs such a distortion, or an order of the orbitals or charges."]}, "run_times": {"this_property": ["Drawing of randomly displaced supercells: 1 s on 4 vCPUs (AMD EPYC).", "r²SCAN single point, 74 runs (spin-polarised): from 15 s (32 atoms, 30 k-points) to 2.3 min (32 atoms, 50 k-points) on 16 vCPUs, summing to 72 min.", "phono3py and FourPhonon, phonon Boltzmann transport with three-phonon scattering and randomly sampled four-phonon processes, after a fit of force constants to given forces (4 atoms, 3,757 three-phonon q-points): 2.1 min on 16 vCPUs (AMD EPYC).", "Together these used 20 vCPU-hours."]}}